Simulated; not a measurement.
{"step": "CCH2CH2CCCHCHC* → CCH2CH2C* + CCHCHC*", "covered_by": "O*, 6 in the cell, or 5.8 a nm²", "face": "Ir(111)", "about": "Part of a network of reactions for the thermal atomic layer deposition of Ir on itself. The slab was cut from the crystal at rev-vdW-DF2's lattice (a = 3.859 Å), and is 11.1 Å thick, with its lowest 67% of atoms held. In rev-vdW-DF2's tests of this slab with Cl, CO and an adatom, a finer k-mesh than the energies' moved an energy of adsorption by up to 0.02 eV (1.0%), a wider cell (where the site was the same) by 0.05 eV (2.3%), and more held layers by 0.06 eV (2.9%), where the percentages are of those energies' mean size.", "method": "Plane-wave PAW DFT in our DFT code. rev-vdW-DF2 made the structures and vibrations, from starts that learned potentials proposed, and r²SCAN+rVV10, optB88-vdW and RPBE are single points on those structures. optB88-vdW is close kin to rev-vdW-DF2, so their agreement shows little. RPBE has no dispersion, so it binds large fragments too weakly, to the slab and to each other. A star marks what is adsorbed. Energies are electronic, with no zero-point energy unless they say so. PET-MAD ran with D3 dispersion. The slab is Ir96, with its lowest 64 atoms held, in a cell of 1.03 nm² by 27.5 Å, with a dipole correction. Its k-mesh is 2×2 shifted for structures and 3×3 shifted for energies, which are extrapolated from a Gaussian smearing of 0.2 eV. Each energy had a search for lower electronic states. rev-vdW-DF2's also tested for a magnet, and the other methods have spin only where it found one. In a bond or a structure the slab's atoms are marked (s) and the layer's (l), and z is from the slab's highest atom under the layer alone. Atoms count as bonded within 1.22 times the sum of their covalent radii plus 0.1 Å, and hollows of different stacking aren't told apart. Wavenumbers are with the slab held still, so by the reduced mass the stretch of a bond to one of its atoms is too low, by up to about half where that atom is much the lighter. The layer is held still too, so the stretch of a heavy atom's bond to one of its light atoms can be several times too low. The layer's copies are spectators, and whatever the equation names is added to them. Every structure has that same count, which stay whole on the slab but are arranged anew, and its energy is taken against the layer alone, as its own search arranged it, which needn't be the lowest way. What is added can squeeze the spectators into the rest of a small cell, which can cost more than on a wide face at this coverage. Only a metal atom that is added, bare or in a complex, may bond to spectators, and not if one of its ligands is their like. Any other bond to one counts as another species, and so as another step. Whether such a layer would form, or last at a process's temperature, isn't tested here. Each reactant and product is at its lowest found, in a cell of its own with the whole layer.", "the_layer_alone_in_rev-vdW-DF2": {"copies_by_their_bonds": {"O to 3 Ir": 6}}, "search": "The learned potential PET-MAD began 18 scans and 40 guesses with the bonds half made, tried tops in 80 further arrangements of the spectators, and refined the lowest. DFT tried 3 of its lowest paths, and a lower one may exist. Moves between sites, of the spectators too, are taken to be faster than the step.", "known_errors": ["Against 15 barriers of small molecules on Ru, Rh, Ir and NiAl, derived from measurements (three are those of functionals that match molecular beams, one of them RPBE), the mean absolute error was 0.41 eV (46% of the mean size) in rev-vdW-DF2, 0.50 (55%) in r²SCAN+rVV10, 0.35 (39%) in optB88-vdW and 0.16 (18%) in RPBE. On average rev-vdW-DF2 put the 7 from the gas 0.56 eV (77%) too low, the 5 splittings on the surface 0.29 eV (31%) too low and the 3 recombinations 0.28 eV (22%) too high. In rev-vdW-DF2, 29 differences between them of over 0.2 eV (0.87 on average) were 58% off, and 86% had the right sign. So rev-vdW-DF2 missed our pass mark (0.2 eV and 25%, with differences under 50% off and 85% right in sign). RPBE met it. Trends between faces are barely tested. No measured case had a halogen, a precursor or a large ligand, or was on Mo or a silicide.", "That check is of clean faces. Among spectators only two values were checked, water's binding among O on Ru and CO's barrier to burning among O on Rh (with 0.44 of a layer, against the measured 0.5), and the mean absolute error was 0.18 eV (20% of the mean size) in rev-vdW-DF2, 0.33 (37%) in r²SCAN+rVV10, 0.18 (21%) in optB88-vdW and 0.27 (30%) in RPBE. These are too few for a pass.", "A lower arrangement may exist. A fragment that is no step's reactant has seldom had such a start.", "Of 161 random states and tops on covered faces, a search twice as long from another seed found one lower by over 0.1 eV for 29 (18%), by 1.12 eV at most, and only a higher one for 25. It found one for 1 of the 2 that had none.", "In 14 random cases with no spin in the narrower cells, VASP's r²SCAN+rVV10 gave the saddles' heights over their two ends within 0.008 eV of this program's on average (1.0% of their mean size), and 0.04 eV at worst."], "outcome": "The top is a saddle that was converged on DFT's forces, with a negative curvature along its mode. DFT relaxations from its two sides gave the structures before and after it. Those could stop at 0.05 eV/Å, so either may be a shelf and no true minimum.", "top_above_the_reactants_eV": {"covered": {"rev-vdW-DF2": 1.52, "r²SCAN+rVV10": 1.61, "optB88-vdW": 1.61, "RPBE": 1.53, "range": "0.09 eV, 6% of their mean size (0.09 eV without RPBE)"}, "clean": {"rev-vdW-DF2": 1.54, "r²SCAN+rVV10": 1.61, "optB88-vdW": 1.6, "RPBE": 1.59}}, "top_above_the_products_eV": {"covered": {"rev-vdW-DF2": 1.64, "r²SCAN+rVV10": 1.88, "optB88-vdW": 1.53, "RPBE": 1.58, "range": "0.35 eV, 21% of their mean size (0.35 eV without RPBE)"}, "clean": {"rev-vdW-DF2": 1.89, "r²SCAN+rVV10": 2.12, "optB88-vdW": 1.77, "RPBE": 1.82}}, "reaction_energy_eV": {"covered": {"rev-vdW-DF2": -0.12, "r²SCAN+rVV10": -0.27, "optB88-vdW": 0.08, "RPBE": -0.04, "range": "0.35 eV, 275% of their mean size (0.35 eV without RPBE)", "signs": "differ"}, "clean": {"rev-vdW-DF2": -0.35, "r²SCAN+rVV10": -0.51, "optB88-vdW": -0.17, "RPBE": -0.23}}, "rise_of_the_top_from_the_clean_face_eV": {"rev-vdW-DF2": 1.6, "r²SCAN+rVV10": 1.62, "optB88-vdW": 1.65, "RPBE": 1.74, "range": "0.14 eV, 8% of their mean size (0.05 eV without RPBE)", "signs": "agree"}, "rates": {"about": "By transition-state theory, at kT/h over the highest in free energy of the top and the two sides, with no tunnelling, diffusion or count of equivalent paths. Where two fragments meet, a constant is per site, and is to be multiplied by both coverages. The adsorbate's atoms vibrate harmonically on a rigid slab, with imaginary modes and those under 50 cm⁻¹ raised to that, which understates the entropy of what is loosely bound. They leave out the layer's own vibrations and the entropy of its arrangements.", "°C": [200, 300, 400], "forward": {"rev-vdW-DF2_zero_point_change_to_the_top_eV": -0.11, "rev-vdW-DF2_prefactor_over_the_top_at_300_°C_per_s": "1.9e+13", "log10_rate_constant_per_s": {"rev-vdW-DF2": [-1.8, 0.9, 2.8], "r²SCAN+rVV10": [-2.8, 0.0, 2.1], "optB88-vdW": [-2.8, 0.1, 2.1], "RPBE": [-2.0, 0.7, 2.7], "range": [1.0, 0.9, 0.7], "range_without_RPBE": [1.0, 0.9, 0.7]}}, "backward": {"rev-vdW-DF2_zero_point_change_to_the_top_eV": -0.04, "rev-vdW-DF2_prefactor_over_the_top_at_300_°C_per_s": "1.9e+13", "log10_rate_constant_per_s": {"rev-vdW-DF2": [-3.9, -0.8, 1.3], "r²SCAN+rVV10": [-6.4, -2.9, -0.5], "optB88-vdW": [-2.7, 0.1, 2.1], "RPBE": [-3.2, -0.3, 1.8], "range": [3.7, 3.0, 2.6], "range_without_RPBE": [3.7, 3.0, 2.6]}}}, "in_rev-vdW-DF2": {"apart": {"CCH2CH2CCCHCHC*": "C to 3 Ir (×2); C to 1 Ir; C to 2 Ir", "CCH2CH2C*": "C to 3 Ir (×2)", "CCHCHC*": "C to 3 Ir (×2); C to 1 Ir (×2)"}, "along_the_path": {"before": {"eV_against_the_top_on_the_structures_mesh": -1.17, "parting_C6–C7_Å": 1.41, "bonded": "C to 3 Ir (×2); C to 1 Ir; C to 2 Ir"}, "top": {"eV_against_the_top_on_the_structures_mesh": 0.0, "parting_C6–C7_Å": 1.94, "bonded": "C to 3 Ir (×3); C to 2 Ir"}, "after": {"eV_against_the_top_on_the_structures_mesh": -1.28, "parting_C6–C7_Å": 2.91, "bonded": "C to 3 Ir (×4)"}}, "at_the_top": {"bonds_to_the_slab_Å": {"C1–Ir(s)": [2.03, 2.05, 2.07], "C6–Ir(s)": [2.02, 2.04], "C7–Ir(s)": [2.02, 2.09, 2.22], "C14–Ir(s)": [2.0, 2.02, 2.04]}, "own_bonds_Å": {"C1–C2": 1.43, "C2–C4": 1.4, "C4–C6": 1.42, "C7–C8": 1.51, "C8–C11": 1.57, "C11–C14": 1.5}, "bader_charge_e": -0.8, "bader_charges_e": {"C1": -0.35, "C2": 0.02, "C4": 0.03, "C6": -0.27, "C7": -0.32, "C8": 0.07, "C11": 0.06, "C14": -0.34}, "work_function_eV": {"the_layer_alone": 6.13, "with_it": 4.74}, "wavenumbers_cm-1": "531i 108 126 157 214 283 297 395 419 452 456 483 490 521 550 584 676 728 760 771 867 889 945 1056 1067 1098 1120 1141 1145 1187 1212 1275 1337 1356 1392 1407 2927 2933 2962 2980 3060 3076", "to_the_nearest_spectators_Å": ["C7–O(l) 2.99", "C14–O(l) 3.14", "C14–O(l) 3.31"], "structure_Å": "C1 0.00 0.00 1.30; C2 0.57 -0.01 2.62; H3 0.01 0.35 3.48; C4 1.90 -0.43 2.71; H5 2.46 -0.39 3.64; C6 2.47 -0.87 1.49; C7 3.69 -2.36 1.35; C8 4.03 -2.92 2.72; H9 3.08 -3.14 3.24; H10 4.55 -2.13 3.30; C11 4.93 -4.20 2.67; H12 5.90 -3.98 3.15; H13 4.46 -5.03 3.22; C14 5.19 -4.60 1.25; Ir(s) -1.46 -0.76 0.08; Ir(s) 1.23 -0.80 -0.10; Ir(s) -0.18 1.54 -0.08; Ir(s) 3.90 -0.75 0.03; Ir(s) 2.51 -3.17 -0.07; Ir(s) 5.22 -3.11 -0.08; Ir(s) 3.92 -5.54 -0.03; Ir(s) 6.58 -5.50 0.04; O(l) 1.15 -3.94 1.28; O(l) 2.56 -6.32 1.29; O(l) 7.97 -6.40 1.31"}}, "run_times": ["a search for a fragment's layers with the learned potential PET-MAD (114 atoms): 1,346 s on 16 vCPUs (AMD EPYC).", "anneals by molecular dynamics, and relaxations with a learned potential, and not DFT (102 atoms): 136 s on one shared H100.", "relaxations with a learned potential, and not DFT (102 atoms): 1 s on one shared H100.", "rev-vdW-DF2 relaxation of a slab in our DFT code, 5 runs (102 atoms): 75 to 103 s each on 16 vCPUs (AMD EPYC).", "rev-vdW-DF2 single point on a slab in our DFT code, with a search for lower electronic states, 3 runs (102 to 116 atoms): 43 to 655 s each on 16 vCPUs (AMD EPYC).", "a search for a fragment's poses with the learned potential PET-MAD (110 atoms): 901 s on 16 vCPUs (AMD EPYC).", "a search for a step's saddles with the learned potential PET-MAD, 2 runs (110 to 116 atoms): 1,285 to 1,601 s each on 16 vCPUs (AMD EPYC, Intel Xeon).", "a search for a fragment's poses among spectators with the learned potential PET-MAD (116 atoms): 351 s on 16 vCPUs (AMD EPYC).", "rev-vdW-DF2 search for a saddle and its ends in our DFT code, with the learned potential PET-MAD choosing the steps (116 atoms): 2,321 s on 16 vCPUs (Intel Xeon).", "r²SCAN+rVV10 single point on a slab in our DFT code, with a search for lower electronic states, 2 runs (102 to 116 atoms): 228 to 494 s each on 16 vCPUs (AMD EPYC).", "optB88-vdW single point on a slab in our DFT code, with a search for lower electronic states, 2 runs (102 to 116 atoms): 60 to 89 s each on 16 vCPUs (AMD EPYC).", "RPBE single point on a slab in our DFT code, with a search for lower electronic states, 2 runs (102 to 116 atoms): 61 to 113 s each on 16 vCPUs (AMD EPYC).", "rev-vdW-DF2 force constants of an adsorbate by finite differences in our DFT code, 3 runs (116 atoms): 553 to 2,585 s each on 16 vCPUs (AMD EPYC, Intel Xeon)."]}